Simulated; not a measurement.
{"material": "amorphous SiO₂/largely crystalline HfO₂ with an oxide layer of 75% Ce and 25% Nb", "family": "dipole layers between amorphous silica and largely crystalline hafnia", "design": {"dopant": "Nb", "codopant": "Ce", "share": 75}, "added_cations_1e14_per_cm2": {"Ce": 5.44, "Nb": 1.81}, "method": "Learned potentials made this structure. NEP89 quenched the two films, and PET-MAD relaxed them, and then, with every mass set to 25 u, melted the middle of the stack at 5000 K, held it at 3200 K for 4.5 ps, cooled it to 1400 K in 9 ps and then to 100 K, and relaxed it. r²SCAN at 500 eV (PAW, Γ point, dipole correction) then relaxed it for up to 12 steps, towards 0.12 eV/Å. Atoms tagged 0 stayed where the potentials put them, and those tagged 2 moved as one body. The undoped stacks' and crystalline oxides' values were calculated beforehand in the DFT code, with the same PAW files. A threshold shift is the vacuum step of a blank, which is the same stack with a layer of HfO₂, less this stack's.", "check_against_measurements": "This method missed its check: for six elements, differences between mean shifts were 0.32 V off, where 0.25 was allowed and predicting no change gives 0.44. That supports a large change's direction, and not its size. The other quantities are unchecked. No measured shift was compared for Ce. No measured shift was compared for Nb.", "limits": "There is no silicon channel, gate metal or fixed charge, and the layer was put at the interface by hand. The potentials have no explicit long-range electrostatics. PET-MAD's energies favour large dipoles more than r²SCAN's do, so it probably exaggerates differences between layers. The slab's free faces can set its gap. The melt's height is fixed by an assumed volume for each oxide, which the added thickness mostly repeats.", "note": "This is one small glass. Its step scatters from glass to glass by 0.6 to 1.2 V, depending on the layer, so only the mean of many is a prediction. A state's shares are as the DFT code divides it among the atoms, and another division would give other shares.", "zero_of_the_shifts": "The blank only adds HfO₂ to HfO₂, which should shift nothing, yet its vacuum step lies 0.26 ± 0.05 V from that of the stack with no layer, for an unknown cause. So the zero of these shifts is unsure by about that much, and those from the blank were mostly more negative than the measured ones.", "threshold_shift_of_all_cells_V": {"mean": -0.548, "standard_error": 0.058, "cells": 121, "mean_from_the_stack_with_no_layer": -0.285}, "r2SCAN": {"vacuum_step_hafnia_less_silica_eV": -0.259, "slab_gap_eV": 0.527, "highest_filled_state_shares": {"O": 0.94, "Si": 0.0, "Hf": 0.05, "Ce": 0.0, "Nb": 0.0}, "lowest_empty_state_shares": {"O": 0.06, "Si": 0.0, "Hf": 0.0, "Ce": 0.93, "Nb": 0.0}, "threshold_shift_V": -1.266, "largest_force_left_eV_per_angstrom": 0.072, "dopants": {"Ce": {"effective_coordination_number": 4.88, "oxygen_bond_angstrom": 2.224, "share_of_its_oxygens_on_Si": 0.36, "share_of_its_oxygens_on_Hf": 0.4}, "Nb": {"effective_coordination_number": 5.05, "oxygen_bond_angstrom": 1.937, "share_of_its_oxygens_on_Si": 0.18, "share_of_its_oxygens_on_Hf": 0.36}}, "Si_O_Si_bridges": 41, "oxygens_on_one_Si": 14, "O_O_bonds": 0}, "structure_from_the_learned_potentials": {"cell_angstrom": [10.5, 10.5, 29.0], "elements": "O Si Si O O O Si O O O O Si O Si Si O Si Si O O O Si Si O O O O O O O O O Si O O O Si Si O O O Si O O O O Si O Si O Si O O O O Si O O Si Si O O Si Si O O Si O Si O O O Hf O O Hf O O Hf O O O Hf Hf Hf O O Hf O O Hf O O Hf O O O Hf O O O O O O Hf Hf O O O O O O O O O O O Hf Hf O O O O O O Hf Hf O O Hf O O Hf Hf Hf O O O O Hf O Hf Hf Hf O O O O Ce Nb O O O O Ce O Ce O O O Ce O O Ce Nb O O O Ce", "tags": "1101111001111010111110111011011110010100000000110000011001111100100100001221221122211221221112221111111221112112122212211121221222112222211112211111111111111111111111111", "positions_angstrom": [[1.217, 2.541, 9.65], [1.591, 8.012, 9.181], [0.545, 3.571, 8.606], [10.194, 2.508, 11.956], [10.412, 4.653, 9.645], [8.578, 1.776, 9.657], [7.311, 2.574, 10.29], [4.433, 6.752, 5.019], [5.133, 9.379, 5.515], [4.871, 9.771, 10.068], [4.859, 5.481, 9.251], [9.89, 6.052, 10.212], [10.321, 10.298, 15.142], [8.955, 9.348, 6.655], [5.366, 9.18, 11.519], [5.259, 4.156, 5.075], [7.085, 0.03, 13.447], [5.638, 2.789, 16.37], [8.272, 1.232, 13.666], [2.268, 3.299, 12.089], [9.212, 3.652, 14.05], [8.358, 6.497, 7.909], [0.797, 9.936, 11.262], [0.282, 5.449, 16.099], [8.95, 5.889, 18.234], [4.256, 7.725, 7.456], [8.507, 6.481, 9.502], [9.495, 5.954, 11.754], [6.817, 6.023, 7.833], [5.01, 5.194, 12.515], [6.24, 7.813, 11.26], [7.622, 2.931, 11.86], [5.899, 0.188, 9.234], [9.848, 2.943, 7.631], [9.446, 10.3, 7.869], [4.161, 8.869, 12.531], [4.066, 5.213, 5.453], [1.216, 2.366, 11.329], [5.896, 3.523, 7.485], [5.955, 1.586, 5.56], [10.474, 4.151, 5.342], [6.244, 3.152, 5.939], [1.408, 8.662, 7.692], [2.59, 8.597, 5.452], [10.284, 9.016, 5.73], [8.441, 7.936, 7.229], [8.872, 2.583, 12.896], [9.891, 10.168, 10.453], [6.064, 0.06, 6.173], [7.864, 3.404, 5.753], [1.165, 8.214, 6.159], [2.559, 4.74, 5.005], [1.379, 4.453, 7.508], [7.385, 10.015, 9.33], [1.568, 0.81, 11.566], [1.242, 4.994, 5.957], [0.971, 6.608, 5.988], [2.638, 6.774, 9.156], [0.347, 9.039, 14.288], [8.862, 0.191, 9.334], [6.006, 1.701, 9.874], [7.046, 4.096, 9.736], [9.262, 3.897, 6.417], [3.867, 6.323, 8.246], [1.843, 9.138, 10.295], [5.434, 0.229, 7.673], [4.122, 8.143, 5.858], [0.284, 7.284, 9.746], [6.134, 4.733, 8.546], [9.126, 5.378, 7.059], [7.634, 10.082, 6.016], [3.843, 5.244, 7.052], [8.89, 0.747, 16.075], [5.547, 7.559, 22.178], [5.546, 10.282, 21.985], [0.328, 2.119, 18.528], [9.047, 7.558, 22.177], [7.299, 5.072, 23.939], [5.539, 10.248, 16.426], [7.172, 3.633, 20.138], [9.049, 10.282, 21.985], [0.296, 2.631, 23.99], [9.047, 3.779, 23.566], [9.038, 4.769, 19.919], [7.268, 2.144, 18.749], [3.796, 5.073, 23.94], [9.045, 2.308, 22.177], [3.869, 7.452, 18.65], [3.796, 7.881, 23.992], [7.296, 2.631, 23.995], [9.061, 9.97, 19.872], [3.822, 0.796, 20.361], [7.383, 6.19, 20.309], [9.048, 9.028, 23.568], [0.298, 7.88, 23.991], [0.298, 10.323, 23.942], [7.544, 9.739, 16.205], [2.124, 4.678, 19.859], [1.807, 8.558, 14.747], [5.539, 8.684, 18.202], [7.276, 8.903, 20.08], [5.513, 6.159, 18.441], [0.164, 0.969, 20.309], [0.296, 5.073, 23.94], [2.048, 3.778, 23.566], [7.251, 7.4, 18.615], [3.796, 3.673, 19.926], [9.012, 0.785, 18.182], [7.297, 10.321, 23.942], [2.162, 8.585, 18.237], [6.102, 7.347, 14.02], [9.049, 5.032, 21.982], [2.286, 5.988, 18.208], [2.048, 10.281, 21.985], [5.548, 5.033, 21.984], [5.548, 2.308, 22.179], [7.378, 0.933, 20.371], [5.548, 3.779, 23.567], [7.296, 6.444, 22.466], [7.399, 7.022, 16.552], [0.282, 6.15, 20.254], [0.346, 3.618, 20.004], [2.048, 2.307, 22.177], [0.343, 8.95, 20.046], [3.797, 2.632, 23.992], [3.797, 1.192, 22.468], [5.446, 4.718, 19.838], [7.298, 7.88, 23.994], [2.046, 5.032, 21.983], [2.047, 9.028, 23.567], [10.035, 2.461, 16.431], [8.213, 5.98, 14.102], [0.296, 6.443, 22.465], [5.548, 9.029, 23.568], [0.296, 1.192, 22.467], [2.047, 7.559, 22.175], [3.797, 10.322, 23.943], [1.716, 0.786, 18.265], [7.292, 2.219, 16.378], [2.127, 10.133, 19.797], [5.913, 0.274, 14.484], [7.296, 1.193, 22.468], [3.796, 6.444, 22.466], [5.497, 10.051, 19.904], [3.41, 5.679, 15.7], [3.747, 6.207, 20.328], [6.398, 10.393, 11.987], [5.959, 0.66, 18.284], [0.067, 5.708, 13.667], [7.754, 7.69, 14.885], [3.833, 8.831, 20.086], [1.809, 3.537, 17.963], [2.074, 3.497, 15.088], [9.876, 7.756, 14.643], [3.688, 7.706, 14.305], [8.917, 3.36, 18.392], [8.769, 4.252, 16.344], [4.618, 1.559, 16.328], [5.412, 3.751, 15.107], [5.837, 3.478, 17.882], [6.812, 6.06, 12.188], [2.046, 5.925, 13.387], [7.975, 9.203, 13.648], [0.339, 7.451, 18.424], [1.998, 4.721, 16.483], [9.019, 8.544, 18.308], [0.407, 9.212, 12.651], [4.312, 8.752, 15.944], [3.638, 4.062, 13.71]]}, "structure_after_r2SCAN": {"cell_angstrom": [10.5, 10.5, 29.0], "elements": "O Si Si O O O Si O O O O Si O Si Si O Si Si O O O Si Si O O O O O O O O O Si O O O Si Si O O O Si O O O O Si O Si O Si O O O O Si O O Si Si O O Si Si O O Si O Si O O O Hf O O Hf O O Hf O O O Hf Hf Hf O O Hf O O Hf O O Hf O O O Hf O O O O O O Hf Hf O O O O O O O O O O O Hf Hf O O O O O O Hf Hf O O Hf O O Hf Hf Hf O O O O Hf O Hf Hf Hf O O O O Ce Nb O O O O Ce O Ce O O O Ce O O Ce Nb O O O Ce", "tags": "1101111001111010111110111011011110010100000000110000011001111100100100001221221122211221221112221111111221112112122212211121221222112222211112211111111111111111111111111", "positions_angstrom": [[1.231, 2.495, 9.595], [1.596, 7.999, 9.162], [0.545, 3.571, 8.606], [10.242, 2.55, 11.875], [10.453, 4.642, 9.669], [8.575, 1.748, 9.643], [7.306, 2.536, 10.278], [4.433, 6.752, 5.019], [5.133, 9.379, 5.515], [4.926, 9.661, 10.04], [4.857, 5.474, 9.248], [9.91, 6.048, 10.197], [10.533, 10.149, 15.072], [8.955, 9.348, 6.655], [5.48, 9.033, 11.452], [5.259, 4.156, 5.075], [7.295, -0.176, 13.332], [5.795, 2.504, 16.248], [8.447, 1.057, 13.505], [2.363, 3.22, 11.97], [9.234, 3.52, 14.023], [8.358, 6.497, 7.909], [0.807, 9.879, 11.241], [0.413, 5.172, 15.99], [9.098, 5.557, 18.105], [4.256, 7.725, 7.456], [8.514, 6.427, 9.5], [9.567, 5.958, 11.75], [6.817, 6.023, 7.833], [5.0, 5.326, 12.702], [6.354, 7.669, 11.198], [7.643, 2.878, 11.853], [5.91, 0.141, 9.226], [9.848, 2.943, 7.631], [9.446, 10.3, 7.869], [4.292, 8.703, 12.471], [4.066, 5.213, 5.453], [1.256, 2.317, 11.259], [5.896, 3.523, 7.485], [5.955, 1.586, 5.56], [10.474, 4.151, 5.342], [6.244, 3.152, 5.939], [1.408, 8.662, 7.692], [2.59, 8.597, 5.452], [10.284, 9.016, 5.73], [8.441, 7.936, 7.229], [8.933, 2.488, 12.831], [9.885, 10.131, 10.464], [6.064, 0.06, 6.173], [7.864, 3.404, 5.753], [1.165, 8.214, 6.159], [2.559, 4.74, 5.005], [1.379, 4.453, 7.508], [7.399, 9.979, 9.298], [1.545, 0.763, 11.573], [1.242, 4.994, 5.957], [0.971, 6.608, 5.988], [2.631, 6.754, 9.151], [0.538, 8.882, 14.224], [8.868, 0.162, 9.335], [6.001, 1.642, 9.905], [7.025, 4.06, 9.742], [9.262, 3.897, 6.417], [3.867, 6.323, 8.246], [1.867, 9.127, 10.262], [5.434, 0.229, 7.673], [4.122, 8.143, 5.858], [0.267, 7.292, 9.696], [6.134, 4.733, 8.546], [9.126, 5.378, 7.059], [7.634, 10.082, 6.016], [3.843, 5.244, 7.052], [9.064, 0.55, 15.994], [5.697, 7.264, 22.085], [5.696, 9.988, 21.892], [0.481, 1.829, 18.468], [9.196, 7.264, 22.084], [7.448, 4.778, 23.846], [5.7, 9.961, 16.336], [7.307, 3.346, 20.044], [9.199, 9.987, 21.892], [0.446, 2.337, 23.896], [9.197, 3.485, 23.473], [9.19, 4.472, 19.846], [7.413, 1.864, 18.661], [3.946, 4.778, 23.847], [9.195, 2.013, 22.084], [4.022, 7.174, 18.56], [3.946, 7.586, 23.899], [7.446, 2.336, 23.902], [9.203, 9.685, 19.795], [3.981, 0.506, 20.244], [7.563, 5.902, 20.206], [9.198, 8.734, 23.475], [0.447, 7.586, 23.898], [0.448, 10.029, 23.849], [7.77, 9.416, 16.092], [2.285, 4.397, 19.776], [1.996, 8.347, 14.594], [5.697, 8.405, 18.105], [7.41, 8.619, 20.013], [5.668, 5.88, 18.361], [0.296, 0.682, 20.209], [0.446, 4.779, 23.847], [2.197, 3.484, 23.473], [7.381, 7.137, 18.556], [3.947, 3.38, 19.809], [9.179, 0.507, 18.063], [7.446, 10.027, 23.849], [2.335, 8.318, 18.164], [6.33, 7.28, 13.996], [9.198, 4.738, 21.889], [2.436, 5.707, 18.084], [2.198, 9.987, 21.892], [5.697, 4.738, 21.891], [5.697, 2.013, 22.086], [7.54, 0.653, 20.266], [5.697, 3.485, 23.474], [7.446, 6.149, 22.373], [7.577, 6.772, 16.486], [0.416, 5.86, 20.143], [0.501, 3.329, 19.926], [2.197, 2.013, 22.084], [0.496, 8.666, 19.948], [3.947, 2.337, 23.9], [3.946, 0.898, 22.375], [5.586, 4.436, 19.763], [7.447, 7.586, 23.901], [2.196, 4.738, 21.89], [2.197, 8.734, 23.474], [10.16, 2.262, 16.319], [8.393, 5.864, 14.079], [0.446, 6.148, 22.372], [5.698, 8.735, 23.475], [0.445, 0.898, 22.374], [2.196, 7.265, 22.082], [3.947, 10.028, 23.85], [1.857, 0.506, 18.171], [7.449, 1.951, 16.247], [2.293, 9.847, 19.706], [6.171, 0.012, 14.435], [7.446, 0.899, 22.375], [3.946, 6.149, 22.373], [5.641, 9.776, 19.817], [3.547, 5.387, 15.595], [3.88, 5.91, 20.222], [6.53, 10.231, 11.915], [6.154, 0.359, 18.164], [0.159, 5.551, 13.629], [7.986, 7.63, 14.912], [4.005, 8.53, 20.008], [1.939, 3.265, 17.868], [2.24, 3.194, 15.004], [10.062, 7.61, 14.671], [3.877, 7.442, 14.188], [9.064, 3.064, 18.319], [8.879, 4.056, 16.341], [4.784, 1.265, 16.23], [5.564, 3.459, 14.976], [6.009, 3.204, 17.747], [6.929, 5.99, 12.271], [2.126, 5.696, 13.345], [8.216, 9.019, 13.504], [0.498, 7.182, 18.354], [2.135, 4.434, 16.397], [9.152, 8.256, 18.252], [0.485, 9.066, 12.596], [4.457, 8.486, 15.866], [3.743, 3.852, 13.634]]}, "run_times": ["melt and quench of 2 cells with the learned potential PET-MAD, 64 runs (169 atoms): 2,095 to 5,695 s each on 4 vCPUs (AMD EPYC, Intel Xeon).", "r²SCAN relaxation, 127 runs (169 atoms): 546 to 6,864 s each on 16 vCPUs (AMD EPYC, Intel Xeon).", "HSE06 single point, 4 runs (169 atoms): 672 to 1,962 s each on 16 vCPUs (AMD EPYC, Intel Xeon).", "r²SCAN relaxation, with no result as it passed its time limit: 21,604 s on 16 vCPUs (Intel Xeon)."]}